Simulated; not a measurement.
{"formula": "TiCrGaC", "space_group": "P-3m1", "property": "plasma frequency and Fermi velocity", "method": {"name": "r²SCAN", "program": "The DFT code and BoltzTraP2 26.3.1", "known_error": "In our tests on 28 metals, its plasma frequencies missed the measured ones by 13% in the median and were mostly too high, most of all in the magnets Fe and FeSn, at 1.7 and 2.6 times the measured."}, "notes": ["BoltzTraP2 interpolated the bands from 6278 irreducible k-points. The sums over the Fermi surface are at 300 K, without spin–orbit coupling. The plasma frequency is Drude's, unscreened. All electrons are taken to have one mean free path λ, which isn't calculated. Correlations that make electrons heavier are left out.", "These are the figures of the magnetic order that is given, and can change much with that order.", "The remaining notes are on the crystal's structure and ground state.", "r²SCAN puts the magnetic metals Cr, Fe and Co too low in energy beside many of their compounds, so one that has been made can seem unstable, most of all where that element is among its competing phases.", "r²SCAN can give a metal moments that are too large, or that the real one lacks, and can choose the wrong order."], "structure": {"cell": {"a": 3.035, "c": 12.914}, "sites": [["Ti", "2d", "1/3", "2/3", 0.0892], ["Cr", "2d", "1/3", "2/3", 0.4221], ["Ga", "2d", "1/3", "2/3", 0.7407], ["C", "1a", 0, 0, 0], ["C", "1b", 0, 0, 0.5]], "relaxed_in": "r²SCAN", "starting_structure": "a calculated one from the Open Quantum Materials Database"}, "values": {"plasma_frequency_eV": 3.25, "rms_fermi_velocity_1e5_m_per_s": 3.84, "resistivity_times_mean_free_path_1e-16_ohm_m2": 18.8, "lowest_plasma_frequency_eV": 0.5, "highest_plasma_frequency_eV": 3.97, "resistivity_times_mean_free_path_along_best_axis_1e-16_ohm_m2": 12.6, "resistivity_times_mean_free_path_along_worst_axis_1e-16_ohm_m2": 767}, "ground_state": {"method": "r²SCAN", "program": "dft", "energy_above_hull_meV_per_atom": 91, "magnetic_order": "antiferromagnetic"}, "notes_on_the_results": {"notes": ["The plasma frequency is 3.97 eV in the ab plane and 0.50 along c, with a root mean square of 3.25. On their own k-mesh, these sums have 0.35 states per eV and atom at the Fermi level.", "The resistivity times λ is 12.6 × 10⁻¹⁶ Ω m² in the ab plane and 767 along c, with a harmonic mean of 18.8."]}, "run_times": {"this_property": ["r²SCAN single point with band energies, 24 runs (16 atoms, 578 k-points, spin-polarised): from 21 s (bands at 54 k-points) to 54 s (bands at 628 k-points) on 16 vCPUs (AMD EPYC), summing to 18 min.", "BoltzTraP2, band interpolation and Boltzmann transport, 5 runs (16 atoms, 22 bands): from 8 s (54 irreducible k-points) to 40 s (2,224 irreducible k-points) on 4 vCPUs, summing to 80 s.", "BoltzTraP2, band interpolation and Boltzmann transport (16 atoms, 22 bands, 6,278 irreducible k-points): 3.0 min on 32 vCPUs (Intel Xeon).", "Together these used 6.5 vCPU-hours."]}}